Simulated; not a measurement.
{"formula": "Ta2Mo2O11", "space_group": "R-3m", "property": "Raman spectrum", "method": {"name": "harmonic modes at Γ, from force constants by displacements in r²SCAN+rVV10, and Born charges and Raman tensors by perturbation theory in r²SCAN, with Placzek's formula for a powder's areas at 532 nm and 300 K, off resonance", "program": "The DFT code, with our own scripts for the modes, their symmetries and their areas", "known_error": "In our tests on 40 insulators, half of 110 measured Raman lines were met within 1.4%, and nine in ten within 7%; the line of largest area was the one that is measured strongest in 8 of 10 crystals (whose spectra we took from memory), and no efficiency was set against a measured one."}, "notes": ["Strongest means of largest area. Widths aren't calculated, and a narrow line may stand taller.", "Only a few kinds of bond are examined in naming a mode's motion, so it may also stretch others.", "Wavevectors q are in the reciprocal axes of the conventional cell.", "The values leave out spin–orbit coupling.", "The remaining notes are on the crystal's structure and ground state.", "In a wide-gap oxide of Ti, V, Nb, Ta, Mo or W, the gap in r²SCAN+rVV10 is typically 0 to 15% below the measured edge of absorption, by our tests.", "With spin–orbit coupling a gap in r²SCAN+rVV10 is usually too narrow, so it needn't be nearer the real one than the gap without."], "caution": "Some of these results are doubtful; see the notes after them.", "values": {"lines_allowed_by_symmetry": 11, "strongest_line_cm-1": 766, "strongest_line_percent_of_area": 31, "strongest_line_efficiency_1e-9_per_cm_per_sr": 630, "total_efficiency_1e-9_per_cm_per_sr": 2000, "lines": [{"frequency_cm-1": 82, "symmetry": "Eg", "area_percent_of_strongest": 9, "kinetic_energy_and_motion": "O 56%, Mo 42%"}, {"frequency_cm-1": 153, "symmetry": "A1g", "area_percent_of_strongest": 41, "kinetic_energy_and_motion": "Mo 56%, O 23%, Ta 21%"}, {"frequency_cm-1": 174, "symmetry": "Eg", "area_percent_of_strongest": 20, "kinetic_energy_and_motion": "O 82%"}, {"frequency_cm-1": 239, "symmetry": "Eg", "area_percent_of_strongest": 36, "kinetic_energy_and_motion": "Ta 91%"}, {"frequency_cm-1": 246, "symmetry": "A1g", "area_percent_of_strongest": 2, "kinetic_energy_and_motion": "Ta 64%, Mo 24%"}, {"frequency_cm-1": 321, "symmetry": "Eg", "area_percent_of_strongest": 33, "kinetic_energy_and_motion": "O 99%"}, {"frequency_cm-1": 368, "symmetry": "Eg", "area_percent_of_strongest": 17, "kinetic_energy_and_motion": "O 76%, Mo 24%"}, {"frequency_cm-1": 380, "symmetry": "A1g", "area_percent_of_strongest": 1, "kinetic_energy_and_motion": "O 85%"}, {"frequency_cm-1": 766, "symmetry": "Eg", "area_percent_of_strongest": 100, "kinetic_energy_and_motion": "O 81%, Mo 19%; stretches Mo–O"}, {"frequency_cm-1": 970, "symmetry": "A1g", "area_percent_of_strongest": 22, "kinetic_energy_and_motion": "O 81%, Mo 19%; stretches Mo–O"}, {"frequency_cm-1": 1021, "symmetry": "A1g", "area_percent_of_strongest": 39, "kinetic_energy_and_motion": "O 99%; stretches Mo–O"}], "optical_modes_by_where_symmetry_allows_them": {"Raman": "5A1g + 6Eg", "infrared": "6A2u + 8Eu", "neither Raman nor infrared": "2A1u + A2g"}, "mean_electronic_permittivity": 4.2}, "structure": {"cell": {"a": 5.639, "c": 24.921}, "sites": [["Ta", "6c", 0, 0, 0.127], ["Mo", "6c", 0, 0, 0.3842], ["O", "6c", 0, 0, 0.3159], ["O", "9d", 0.5, 0, 0.5], ["O", "18h", 0.1615, 0.8385, 0.0751]], "relaxed_in": "r²SCAN+rVV10", "starting_structure": "a calculated one from the Materials Project"}, "ground_state": {"method": "r²SCAN+rVV10", "program": "dft", "energy_above_hull_meV_per_atom": 16, "magnetic_order": "none"}, "notes_on_the_results": {"notes": ["For the three strongest lines, the sites with at least 15% of the kinetic energy are: O3 (81%) and Mo (19%) in the Eg line at 766 cm⁻¹; Mo (56%) and Ta (21%) in the A1g line at 153 cm⁻¹; O3 (92%) in the A1g line at 1021 cm⁻¹. An element's sites are numbered in the structure's order.", "The lowest frequency is too near zero to tell whether the crystal would distort, since for such a vibration a real one under 30 cm⁻¹ can't be told from an imaginary one.", "An imaginary mode, Eu at 28i cm⁻¹, isn't Raman-active, and so isn't among the lines.", "Its harmonic spectrum, by frozen waves, has a mode of 39i cm⁻¹ at q = (0, 0, 3/2), so the crystal may distort at 0 K, and all of this is for the undistorted structure."]}, "run_times": {"this_property": ["r²SCAN+rVV10 finite-difference Γ-point phonons with their ground state (15 atoms, 49 k-points): 5 s on one H100 GPU.", "r²SCAN DFPT permittivity and Born charges with their ground state (15 atoms, 49 k-points, further k-points of its own for the field's response): 18 s on 4 vCPUs (AMD EPYC).", "r²SCAN DFPT Raman tensors and χ⁽²⁾ with their ground state (15 atoms, 3×3×3 k-mesh, 4×4×4 k-mesh for the density and further k-points of its own for the field's response): 69 s on 16 vCPUs (AMD EPYC).", "Together these used 20 vCPU-minutes and 5 s of an H100."]}}